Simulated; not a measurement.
{"formula": "ZrTa2Ru", "space_group": "Immm", "property": "Mössbauer parameters", "of": {"nucleus": "99Ru"}, "method": {"name": "r²SCAN", "program": "dft", "known_error": "In our tests its isomer shifts missed 11 measured ones by 0.06 mm/s on average, of a range of 1.9."}, "notes": ["The parameters are for atoms at rest. Velocities are for the γ ray of 89.4 keV. The coupling is eQVzz, for the excited level's tabulated quadrupole moment Q of +231 mb (Stone, IAEA, INDC(NDS)-0833, 2021).", "The isomer shift is against Ru metal, from the density at the nucleus by a straight line that is fitted to the measured shifts of 11 sites. Four of those are complex ions, which we calculated in salts of our own choice. We haven't compared this nucleus's calculated couplings with measured ones.", "Spin–orbit coupling is left out, which can move the gradients at and beside Ta. In our tests it moved some heavy elements' by next to nothing, and Bi's in Bi₂Se₃ by over half."], "values": {"sites": {"Ru": {"isomer_shift_mm_per_s": -0.01, "quadrupole_coupling_mm_per_s": -0.42, "Vzz_1e21_V_per_m2": -5.46, "asymmetry": 0.47, "Vzz_axis": "along c"}}}, "structure": {"cell": {"a": 3.244, "b": 4.536, "c": 9.638}, "sites": [["Zr", "2a", 0, 0, 0], ["Ta", "4j", 0.5, 0, 0.2622], ["Ru", "2c", 0.5, 0.5, 0]], "relaxed_in": "r²SCAN", "starting_structure": "a calculated one from the Alexandria database"}, "ground_state": {"method": "r²SCAN", "program": "dft", "energy_above_hull_meV_per_atom": 68, "magnetic_order": "none"}, "notes_on_the_results": {"notes": ["By Löwdin's projections, Ru's d orbitals hold 7.35 electrons, and dxy + dx²−y² − (dxz + dyz)/2 − dz² is +0.05, with z along the axis of Vzz. These counts move charge from anions to cations, so they compare only between sites with like neighbours, and to about 0.03 electron. A positive imbalance makes Vzz more positive, but uneven p orbitals, which aren't counted, often outweigh it."]}, "run_times": {"this_property": ["r²SCAN single point with electric field gradients, 2 runs (4 atoms): 13 s (6,000 k-points) and 24 s (14,580 k-points) on 16 vCPUs (AMD EPYC).", "r²SCAN single point (4 atoms, 3,000 k-points): 25 s on 4 vCPUs (AMD EPYC).", "Together these used 12 vCPU-minutes."]}}